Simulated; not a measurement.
{"fragment": "AlF", "formula": "AlF", "face": "Al₃Ti(110)", "about": "Part of a network of reactions for the thermal atomic layer deposition of Al3Ti on itself. The slab was cut from the crystal at rev-vdW-DF2's lattice (a = 3.833, c = 8.610 Å), and is 8.1 Å thick, with its lowest 57% of atoms held and Al outermost. In rev-vdW-DF2 it had the lowest surface energy of 23 endings of 9 low-index faces that aren't polar, each in its smallest cell, at chemical potentials midway between those of the film's equilibria with its two neighbouring solids. In rev-vdW-DF2's tests of this slab with Cl, CO and an adatom, a finer k-mesh than the energies' moved an energy of adsorption by up to 0.03 eV (1.9%), a wider cell (where the site was the same) by 0.007 eV (0.5%), and more held layers by 0.07 eV (4.5%), where the percentages are of those energies' mean size.", "method": "Plane-wave PAW DFT. rev-vdW-DF2 made the structures and vibrations, from starts that learned potentials proposed, and r²SCAN+rVV10, optB88-vdW and RPBE are single points on those structures. optB88-vdW is close kin to rev-vdW-DF2, so their agreement shows little, and RPBE has no dispersion, so it binds large fragments too weakly. A star marks what is adsorbed. Each fragment is alone in its cell on a clean face, where a film that grows is crowded and rough. Energies are electronic, with no zero-point energy unless they say so. The slab is Al66Ti18, with its lowest 48 atoms held, in a cell of 1.40 nm² by 25 Å, with a dipole correction. Its k-mesh is 2×2 shifted for structures and 3×3 shifted for energies, which are extrapolated from a Gaussian smearing of 0.2 eV. Each energy had a search for lower electronic states. rev-vdW-DF2's also tested for a magnet, and the other methods have spin only where it found one. Free molecules and solids were relaxed in rev-vdW-DF2 too, in cells and meshes of their own, and each method has one cutoff for them and the slab. Atoms count as bonded within 1.22 times the sum of their covalent radii plus 0.1 Å, and hollows of different stacking aren't told apart. Wavenumbers are with the slab held still, so by the reduced mass the stretch of a bond to one of its atoms is too low, by up to about half where that atom is much the lighter.", "search": "The learned potential PET-MAD relaxed 40 starts, which were made by docking it at random sites. It then tried 16 changes to the lowest. Another learned potential relaxed 48 more starts. DFT relaxed 5 of the proposed structures.", "known_errors": ["Against 9 binding energies of H, O and small molecules on Ru, Rh and Ir, derived from measurements, the mean absolute error was 0.33 eV (29% of the mean size) in rev-vdW-DF2, 0.49 (43%) in r²SCAN+rVV10, 0.33 (29%) in optB88-vdW and 0.29 (25%) in RPBE. In rev-vdW-DF2, all of them were too strong. RPBE's error is mostly that of NH₃ and two alkanes, which it binds too weakly or not at all. In rev-vdW-DF2, 7 differences between them of over 0.2 eV (0.61 on average) were 25% off, and 100% had the right sign. So rev-vdW-DF2 missed our pass mark (0.2 eV and 25%, with differences under 50% off and 85% right in sign). Trends between faces are barely tested. No measured case had a halogen, a precursor or a large ligand, or was on Mo or a compound.", "In all 26 whole reactions that were checked against tabulated enthalpies (of metal halides, carbonyls and RuO₄), all four methods put the way from the gaseous precursor to the film too far uphill, by a mean 1.6 to 1.9 eV a molecule (47% to 57% of the mean size). Their spread doesn't show this error, and how it's shared among the steps is unknown.", "A random 75 early fragments were searched again, about three times as hard and from another seed. In rev-vdW-DF2 that found a state over 0.1 eV lower (3% of a mean formation energy) in 6 of them, by at most 0.8 eV. The larger ones among them had had about 50 to 65 starts on PET-MAD, where later ones have 112."], "adsorption_energy_eV": {"reaction": "AlF(g) → AlF*", "rev-vdW-DF2": -1.86, "r²SCAN+rVV10": -2.33, "optB88-vdW": -1.77, "RPBE": -1.65, "range": "0.68 eV, 36% of their mean size (0.56 eV without RPBE)", "signs": "agree"}, "formation_energy_eV": {"reaction": "Al(solid) + HF(g) → AlF* + 0.5 H2(g)", "rev-vdW-DF2": -1.81, "r²SCAN+rVV10": -1.87, "optB88-vdW": -1.92, "RPBE": -1.6, "range": "0.32 eV, 18% of their mean size (0.11 eV without RPBE)", "signs": "agree"}, "desorption": {"about": "Whole, by detailed balance with an ideal gas, assuming that every collision sticks with no barrier, on 15 sites a nm². It may react sooner. The adsorbate's atoms vibrate harmonically on a rigid slab, with imaginary modes and those under 50 cm⁻¹ raised to that, which understates the entropy of what is loosely bound.", "°C": [200, 300, 400], "rev-vdW-DF2_zero_point_change_on_adsorbing_eV": 0.04, "free_energy_of_adsorption_at_10_Pa_eV": {"rev-vdW-DF2": [-0.72, -0.5, -0.28], "r²SCAN+rVV10": [-1.19, -0.97, -0.74], "optB88-vdW": [-0.64, -0.41, -0.19], "RPBE": [-0.52, -0.29, -0.07]}, "log10_rate_constant_per_s": {"rev-vdW-DF2": [-3.6, -0.4, 1.9], "r²SCAN+rVV10": [-8.6, -4.5, -1.6], "optB88-vdW": [-2.7, 0.4, 2.6], "RPBE": [-1.4, 1.5, 3.5], "range": [7.2, 6.0, 5.1], "range_without_RPBE": [5.9, 4.9, 4.2]}}, "in_rev-vdW-DF2": {"bonded": "Al to 4 Al and 1 Ti", "bonds_to_the_slab_Å": {"Al1–Ti(s)": [2.54], "Al1–Al(s)": [2.92, 2.92, 2.92, 2.93]}, "own_bonds_Å": {"Al1–F2": 1.67}, "bader_charge_e": -0.21, "bader_charges_e": {"Al1": 0.67, "F2": -0.88}, "work_function_eV": {"clean": 4.3, "with_it": 4.59}, "d_band_centre_of_the_bonded_atoms_when_clean_eV": 1.23, "largest_move_of_a_slab_atom_Å": 0.08, "wavenumbers_cm-1": "45 78 133 163 202 798", "structure_Å": "Al1 0.00 0.00 1.28; F2 0.00 0.00 2.95; Ti(s) 0.00 0.00 -1.26; Al(s) -1.40 -2.21 -0.02; Al(s) 1.41 2.22 -0.02; Al(s) 1.40 -2.21 -0.03; Al(s) -1.40 2.21 -0.03"}, "run_times": ["a search for a fragment's poses with the learned potential PET-MAD (86 atoms): 122 s on 16 vCPUs (Intel Xeon).", "relaxations with a learned potential, and not DFT (86 atoms): 3 s on one shared H100.", "rev-vdW-DF2 relaxation of a slab, 6 runs (84 to 86 atoms): 22 to 137 s each on 16 vCPUs (AMD EPYC, Intel Xeon).", "rev-vdW-DF2 single point on a slab, with a search for lower electronic states, 3 runs (84 to 86 atoms): 16 to 228 s each on 16 vCPUs (AMD EPYC).", "r²SCAN+rVV10 single point on a slab, with a search for lower electronic states, 2 runs (84 to 86 atoms): 87 to 96 s each on 16 vCPUs (AMD EPYC).", "optB88-vdW single point on a slab, with a search for lower electronic states, 2 runs (84 to 86 atoms): 23 to 63 s each on 16 vCPUs (AMD EPYC).", "RPBE single point on a slab, with a search for lower electronic states, 2 runs (84 to 86 atoms): 21 to 66 s each on 16 vCPUs (AMD EPYC, Intel Xeon).", "rev-vdW-DF2 force constants of an adsorbate by finite differences in the DFT code (86 atoms): 157 s on 16 vCPUs (Intel Xeon)."]}